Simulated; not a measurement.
{"formula": "RbLuZnTe2S", "space_group": "Cmcm", "property": "spin–orbit splittings at the band edges", "method": {"name": "r²SCAN with spin–orbit coupling", "program": "dft", "known_error": "In our tests on 11 semiconductors with no atom heavier than tellurium, r²SCAN's split-off energies were typically 5% under the measured ones (in Carrier and Wei, arXiv:cond-mat/0403409), while its gaps are usually too narrow, and its spin splittings have had only one test against measurement (Sakano et al., arXiv:1205.3005)."}, "notes": ["The bands, and so the gap, were made self-consistent with spin–orbit coupling, with no atom moved.", "The crystal has an inversion, which with time reversal keeps every level twofold, so no band's spins are split.", "The remaining notes are on the crystal's structure and ground state.", "The gap in r²SCAN+rVV10 is typically 20 to 30% too narrow, by our tests.", "With spin–orbit coupling a gap in r²SCAN+rVV10 is usually too narrow, so it needn't be nearer the real one than the gap without."], "values": {"r²SCAN_gap_without_the_coupling_eV": 1.57, "r²SCAN_gap_with_the_coupling_eV": 1.44, "valence_top_at": "Γ", "conduction_bottom_at": "Γ", "valence_spin_splitting_meV": 0, "valence_spin_splitting_coefficient_α_eV_Å": 0, "conduction_spin_splitting_meV": 0, "conduction_spin_splitting_coefficient_α_eV_Å": 0}, "structure": {"cell": {"a": 4.177, "b": 15.633, "c": 10.761}, "sites": [["Rb", "4c", 0, 0.2735, 0.25], ["Lu", "4a", 0, 0, 0], ["Zn", "4c", 0, 0.5388, 0.25], ["Te", "8f", 0, 0.3671, 0.5504], ["S", "4c", 0, 0.9565, 0.25]], "relaxed_in": "r²SCAN+rVV10", "starting_structure": "a calculated one from the Open Quantum Materials Database"}, "ground_state": {"method": "r²SCAN+rVV10", "program": "dft", "energy_above_hull_meV_per_atom": 38, "magnetic_order": "none"}, "notes_on_the_results": {"notes": ["Without the coupling, neither edge is a threefold level that lies clear of the other bands, so no split-off energy is given."]}, "run_times": {"this_property": ["r²SCAN single point, 2 runs (12 atoms): 22 s (48 k-points) and 29 s (120 k-points) on 4 vCPUs (Intel Xeon).", "r²SCAN single point with band energies (12 atoms, 48 k-points, bands at 49 k-points): 13 s on 16 vCPUs (Intel Xeon).", "r²SCAN single point with band energies (12 atoms, 48 k-points, bands at 4 k-points): 22 s on 4 vCPUs (Intel Xeon).", "r²SCAN+SOC single point with band energies (12 atoms, 48 k-points, with a search for the band edges over many further k-points): 20 s on 16 vCPUs (Intel Xeon).", "Together these used 14 vCPU-minutes."]}}